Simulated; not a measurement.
{"formula": "Y2MgSe4", "space_group": "Fd-3m", "property": "Seebeck coefficient against doping and temperature", "of": {"carriers": "electrons"}, "method": {"name": "Boltzmann equation at a constant relaxation time, on r²SCAN's bands with spin–orbit coupling and without rVV10", "program": "The DFT code and BoltzTraP2 26.3.1"}, "notes": ["BoltzTraP2 interpolated the bands from 35 k-points that symmetry leaves distinct, and misses further points near the edges by about 1 meV.", "Each mass is that of one parabolic band with as many electrons and the same conductivity or Seebeck coefficient.", "While one sign of carrier conducts, the coefficient depends on how the relaxation time changes with energy, and not on its length. The second set of values has scattering in proportion to the density of states, which in doped crystals missed measurements by more, nearly always falling short, and sometimes had the wrong sign.", "Doping only moves the Fermi level in the static crystal's bands, which is crude at 10²¹ per cm³. Phonon drag and polarons are left out, and whether the crystal can be so doped or so heated isn't calculated.", "The remaining notes are on the crystal's structure and ground state.", "The gap in r²SCAN+rVV10 is typically 20 to 30% too narrow, by our tests."], "caution": "Some of these results are doubtful; see the notes after them.", "values": {"net_doping_per_cm3": [1e+18, 1e+19, 1e+20, 1e+21], "seebeck_coefficient_microvolt_per_K": {"300 K": [-373, -186, -58, null], "600 K": [-466, -272, -109, null], "900 K": [-526, -331, -156, null]}, "seebeck_coefficient_with_scattering_by_density_of_states_microvolt_per_K": {"300 K": [-320, -140, -28, null], "600 K": [-409, -217, -61, null], "900 K": [-462, -266, -93, null]}, "conductivity_over_relaxation_time_1e18_per_ohm_m_s": {"300 K": [0.068, 0.67, 5.8, null], "600 K": [0.063, 0.62, 5.5, null], "900 K": [0.058, 0.57, 5.2, null]}, "undoped_seebeck_coefficient_microvolt_per_K": {"900 K": -409}, "undoped_seebeck_coefficient_with_scattering_by_density_of_states_microvolt_per_K": {"900 K": -872}, "undoped_conductivity_over_relaxation_time_1e18_per_ohm_m_s": {"900 K": 0.00017}, "undoped_carriers_of_each_sign_per_cm3": {"900 K": 2100000000000000.0}, "fermi_level_above_the_conduction_band_bottom_eV": {"300 K": [-0.05, 0.02, 0.18, null], "600 K": [-0.15, -0.02, 0.16, null], "900 K": [-0.28, -0.1, 0.14, null]}, "conductivity_mass_in_electron_masses": {"300 K": [0.41, 0.42, 0.49, null], "600 K": [0.45, 0.45, 0.51, null], "900 K": [0.49, 0.49, 0.54, null]}, "seebeck_mass_in_electron_masses": {"300 K": [0.39, 0.39, 0.42, null], "600 K": [0.41, 0.41, 0.43, null], "900 K": [0.43, 0.43, 0.46, null]}, "highest_power_factor_over_relaxation_time_1e10_W_per_m_K2_s": {"300 K": 2.5, "600 K": 8.9, "900 K": 22}, "doping_at_that_power_factor_per_cm3": {"300 K": 2e+19, "600 K": 7e+20, "900 K": 7e+20}, "seebeck_coefficient_at_that_power_factor_microvolt_per_K": {"300 K": -133, "600 K": -58, "900 K": -87}, "with_a_coefficient_of_at_least_100_microvolt_per_K": {"highest_power_factor_over_relaxation_time_1e10_W_per_m_K2_s": {"600 K": 6.8, "900 K": 15}, "doping_at_that_power_factor_per_cm3": {"600 K": 7e+19, "900 K": 3e+20}, "seebeck_coefficient_at_that_power_factor_microvolt_per_K": {"600 K": -134, "900 K": -101}}, "gap_of_these_bands_eV": 1.66}, "structure": {"origin_choice": 2, "cell": {"a": 11.588}, "sites": [["Y", "16c", 0, 0, 0], ["Mg", "8b", 0.375, 0.375, 0.375], ["Se", "32e", 0.2459, 0.2459, 0.2459]], "relaxed_in": "r²SCAN+rVV10", "starting_structure": "a calculated one from the Materials Project"}, "ground_state": {"method": "r²SCAN+rVV10", "program": "dft", "energy_above_hull_meV_per_atom": 7, "magnetic_order": "none"}, "notes_on_the_results": {"notes": ["The bands have a gap of 1.66 eV, against a gap of 1.79 eV without spin–orbit coupling.", "Within 0.3 eV of their bottom, the conduction bands have minima at Γ (one valley).", "The undoped values hang on the gap, and the coefficient above all on the assumption that electrons and holes have the same relaxation time. At 900 K they hold only for a perfect crystal, since a real one's defects can outnumber so few carriers. At 900 K the coefficient can be tens of μV/K off, since the sums count no state over 18 kT from the Fermi level. At 300 and 600 K the gap is too wide for the sums to give them.", "A null Seebeck coefficient at one doping is where the Fermi level would lie over 0.5 eV beyond the gap, which wasn't calculated.", "The highest power factor is sought among the dopings of 10¹⁷ to 10²¹ per cm³ that give the coefficient the carriers' own sign, and leave the Fermi level within 0.5 eV of the gap. At 600 and 900 K it is still rising at one of those limits. At 600 and 900 K its coefficient is under 100 μV/K in size, so the carriers' own conduction of heat would leave a poor thermoelectric."], "on_the_method": {"known_error": "In our only tests with gaps over 1 eV in r²SCAN, on three oxides and TiCoSb, whose gaps reach 2.2 eV, it fell short of all 14 measured coefficients, typically by a third."}}, "run_times": {"this_property": ["r²SCAN single point, 2 runs (14 atoms): 11 s (3×3×3 k-mesh) and 12 s (5×5×5 k-mesh) on 4 vCPUs (AMD EPYC).", "r²SCAN single point with band energies, 2 runs (14 atoms, 3×3×3 k-mesh): 8 s (bands at 2 k-points) and 14 s (bands at 22 k-points) on 4 vCPUs (AMD EPYC).", "r²SCAN+SOC single point with band energies, 3 runs (14 atoms, 3×3×3 k-mesh): from 13 s (bands at 10 k-points) to 29 s (bands at 39 k-points) on 16 vCPUs (AMD EPYC), summing to 55 s.", "BoltzTraP2, band interpolation and Boltzmann transport (14 atoms, 9 bands, 35 irreducible k-points): 4 s on 4 vCPUs (AMD EPYC).", "BoltzTraP2, band interpolation and search for valleys (14 atoms, 9 bands, 35 irreducible k-points): 2 s on 4 vCPUs (AMD EPYC).", "Together these used 18 vCPU-minutes."]}}